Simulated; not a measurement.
{"formula": "V6GeSb", "space_group": "Pm-3", "property": "surface energy and work function", "of": {"face": "(1 1 0)", "terminations": ["GeSb, with 2 V at 0.85 Å beneath it as cut", "2 V, with 2 V at 0.85 Å and 2 V at 1.71 Å beneath it as cut"]}, "method": {"name": "r²SCAN on a slab", "program": "dft", "known_error": "In our r²SCAN tests, work functions were 0.2 eV too low on average and up to 0.7 (37 faces of 16 crystals), and five elements' mean surface energies within 21% of measurement; compounds' are untested."}, "notes": ["The surface stress is rough: in our test on one face of a metal, it went from 0.8 to 1.9 N/m with the mesh and the thickness.", "The cut breaks 30.4 V–V (2.32 to 2.96 Å), 18.2 V–Ge (2.68 Å) and 18.2 V–Sb (2.72 Å) bonds per nm², for the two new faces together.", "The slab's two sides differ, so its energy and stress are their means, and any pair of numbers is in the order of the terminations.", "The slab is bare and stoichiometric. A learned potential (PET-OMat) chose its cut and starting positions, from which r²SCAN relaxed it, with its middle held. A reconstruction may have been missed, and no other thickness was tried.", "The values leave out spin–orbit coupling."], "structure": {"cell": {"a": 4.826}, "sites": [["V", "6f", 0.2405, 0, 0.5], ["Ge", "1a", 0, 0, 0], ["Sb", "1b", 0.5, 0.5, 0.5]], "relaxed_in": "r²SCAN", "starting_structure": "a calculated one, made by putting other elements into a structure from the Materials Project or the Crystallography Open Database and relaxing it with the learned potential PET-OMat", "slab": {"atoms": 32, "thickness_A": 13.6, "surface_cell": {"a": 4.83, "b": 6.82, "gamma": 90.0}}}, "values": {"mean_surface_energy_J_per_m2": 2.36, "work_function_eV": [4.65, 3.73], "mean_tensile_surface_stress_averaged_over_directions_N_per_m": 3.4, "outer_atoms_move_out_from_slab_middle_A": [{"Sb": 0.09, "Ge": -0.27}, {"V": -0.12}]}, "ground_state": {"method": "r²SCAN", "program": "dft", "energy_above_hull_meV_per_atom": 16, "magnetic_order": "none"}, "notes_on_the_results": {"notes": ["Another cut of this face gives 2.38 J/m², as the mean of its two sides.", "Another cut of this face gives 2.39 J/m²."]}, "run_times": {"this_property": ["The learned potential PET-OMat, first guess at the structure, which DFT may not use (8 atoms): 10 s on 4 vCPUs (Intel Xeon).", "The learned potential PET-OMat, screening and relaxations of candidate slabs, 3 runs (at most 112 atoms): from 49 s (1 face) to 2.2 min (9 faces) on 16 vCPUs, summing to 3.9 min.", "r²SCAN relaxation in a fixed cell, 7 runs (cell with vacuum): from 36 s (32 atoms, 36 k-points, 5 steps) to 4.1 min (64 atoms, 24 k-points, 7 steps) on 16 vCPUs (AMD EPYC), summing to 14 min.", "r²SCAN single point, 11 runs: from 18 s (16 atoms, 896 k-points) to 1.8 min (64 atoms, 48 k-points, cell with vacuum) on 16 vCPUs, summing to 11 min.", "r²SCAN single point, 3 runs (8 atoms): from 38 s (1,536 k-points) to 72 s (1,824 k-points) on 4 vCPUs (Intel Xeon), summing to 2.7 min.", "Together these used 7.7 vCPU-hours.", "These runs were for 7 cuts of its faces together."]}}